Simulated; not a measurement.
{"formula": "Al4TiO8", "space_group": "C2/m", "property": "electric field gradients and quadrupole couplings", "method": {"name": "r²SCAN", "program": "dft", "known_error": "In our tests on 74 crystals, 83 quadrupole couplings of various elements lay typically 10% from the measured ones, and within 25% four times in five, though small ones can be far off."}, "notes": ["The gradients are for atoms at rest. Vzz is the tensor's principal value of largest size. A coupling is the size of eQVzz/h, for the isotope's tabulated quadrupole moment Q (Stone, IAEA, INDC(NDS)-0833, 2021). A site's number counts its element's sites in the structure's order.", "The remaining notes are on the crystal's structure and ground state.", "The gap in r²SCAN is typically 20 to 30% too narrow, by our tests."], "caution": "Some of these results are doubtful; see the notes after them.", "values": {"sites": {"Al1": {"Vzz_1e21_V_per_m2": -0.95, "asymmetry": 0.75, "Vzz_axis": "along b", "isotope": "27Al", "quadrupole_coupling_size_MHz": 3.38, "highest_NQR_line_MHz": 0.931}, "Al2": {"Vzz_1e21_V_per_m2": -0.79, "asymmetry": 0.93, "Vzz_axis": "along b", "isotope": "27Al", "quadrupole_coupling_size_MHz": 2.8, "highest_NQR_line_MHz": 0.748}, "Ti": {"Vzz_1e21_V_per_m2": -4.67, "asymmetry": 0.28, "isotope": "49Ti", "quadrupole_coupling_size_MHz": 27.9, "highest_NQR_line_MHz": 5.93}, "O1": {"Vzz_1e21_V_per_m2": -5.85, "asymmetry": 0.18, "isotope": "17O", "quadrupole_coupling_size_MHz": 3.62, "highest_NQR_line_MHz": 1.08}, "O2": {"Vzz_1e21_V_per_m2": -3.43, "asymmetry": 0.34, "isotope": "17O", "quadrupole_coupling_size_MHz": 2.12, "highest_NQR_line_MHz": 0.623}, "O3": {"Vzz_1e21_V_per_m2": 1.33, "asymmetry": 0.35, "isotope": "17O", "quadrupole_coupling_size_MHz": 0.824, "highest_NQR_line_MHz": 0.241}, "O4": {"Vzz_1e21_V_per_m2": -3.94, "asymmetry": 0.5, "isotope": "17O", "quadrupole_coupling_size_MHz": 2.44, "highest_NQR_line_MHz": 0.701}}}, "structure": {"cell": {"a": 11.724, "b": 2.934, "c": 9.248, "beta": 123.82}, "sites": [["Al", "4i", 0.238, 0, 0.6323], ["Al", "4i", 0.4631, 0, 0.2892], ["Ti", "2a", 0, 0, 0], ["O", "4i", 0.1048, 0, 0.6846], ["O", "4i", 0.1702, 0, 0.226], ["O", "4i", 0.3564, 0, 0.5435], ["O", "4i", 0.439, 0, 0.0834]], "relaxed_in": "r²SCAN", "starting_structure": "a calculated one, made by putting other elements into a structure from the Materials Project or the Crystallography Open Database and relaxing it with the learned potential PET-OMat"}, "ground_state": {"method": "r²SCAN", "program": "dft", "energy_above_hull_meV_per_atom": 21, "magnetic_order": "none"}, "notes_on_the_results": {"notes": ["By Löwdin's projections, Al1's p orbital along the axis of Vzz holds 0.42 electrons, and the two across it 0.41 each on average; Al2's p orbital along the axis of Vzz holds 0.39 electrons, and the two across it 0.38 each on average. These counts move charge from anions to cations, so they compare only between sites with like neighbours, and to about 0.03 electron. So small an imbalance says little about the gradient.", "Where the asymmetry is near 1, Vzz's sign and axis say little."]}, "run_times": {"this_property": ["r²SCAN single point with electric field gradients (13 atoms, 300 k-points): 11 s on 4 vCPUs (AMD EPYC).", "r²SCAN single point (13 atoms, 300 k-points): 11 s on 4 vCPUs (AMD EPYC).", "Together these used 88 vCPU-seconds."]}}